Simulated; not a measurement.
{"formula": "Rb2MgPu2S6", "space_group": "C2/m", "property": "electric field gradients and quadrupole couplings", "method": {"name": "r²SCAN+rVV10", "program": "dft", "known_error": "In our tests on 74 crystals, none a known magnet or with a U, 83 quadrupole couplings lay typically 10% from the measured ones, but small ones can be far off, and in four salts with nearly degenerate d orbitals Fe's Mössbauer splittings were mostly 1.6 to 3 times too large."}, "notes": ["The gradients are for atoms at rest. Vzz is the tensor's principal value of largest size. A coupling is the size of eQVzz/h, for the isotope's tabulated quadrupole moment Q (Stone, IAEA, INDC(NDS)-0833, 2021). A site's number counts its element's sites in the structure's order.", "Spin–orbit coupling is left out, which can move the gradients at and beside Pu. In our tests it moved some heavy elements' by next to nothing, and Bi's in Bi₂Se₃ by over half.", "The gradients are those of the magnetic state, whose order, uneven filling of the orbitals or slight distortion can give a site a gradient or an asymmetry that the structure's symmetry forbids. Where it makes a site's atoms differ, the largest is given. An NQR line leaves out the hyperfine field of that order, which would split it.", "The remaining notes are on the crystal's structure and ground state.", "A partly filled 5f shell has several states in r²SCAN, and a calculation can end in one that is up to 0.1 eV per atom above the lowest, with another gap and another ranking of the magnetic orders.", "r²SCAN puts the filled 5f levels of plutonium too high and the empty ones too low, so the real gap may be much wider than r²SCAN's.", "With spin–orbit coupling a gap in r²SCAN+rVV10 is usually too narrow, so it needn't be nearer the real one than the gap without.", "r²SCAN+rVV10 can choose the wrong magnetic order, or give one to a crystal that really has none."], "caution": "Some of these results are doubtful; see the notes after them.", "values": {"sites": {"Rb": {"Vzz_1e21_V_per_m2": -6.14, "asymmetry": 0.06, "isotope": "87Rb", "quadrupole_coupling_size_MHz": 19.8, "highest_NQR_line_MHz": 9.92}, "Mg": {"Vzz_1e21_V_per_m2": -0.33, "asymmetry": 0.55, "Vzz_axis": "at 14° to its shortest bond (to S)", "isotope": "25Mg", "quadrupole_coupling_size_MHz": 1.56, "highest_NQR_line_MHz": 0.446}, "Pu": {"Vzz_1e21_V_per_m2": null}, "S1": {"Vzz_1e21_V_per_m2": -0.69, "asymmetry": 0.66, "isotope": "33S", "quadrupole_coupling_size_MHz": 1.15, "highest_NQR_line_MHz": 0.616}, "S2": {"Vzz_1e21_V_per_m2": -0.98, "asymmetry": 0.49, "isotope": "33S", "quadrupole_coupling_size_MHz": 1.65, "highest_NQR_line_MHz": 0.855}}}, "structure": {"cell": {"a": 6.894, "b": 11.7, "c": 8.023, "beta": 105.61}, "sites": [["Rb", "4g", 0, 0.1655, 0], ["Mg", "2c", 0, 0, 0.5], ["Pu", "4h", 0, 0.3338, 0.5], ["S", "4i", 0.2658, 0, 0.3153], ["S", "8j", 0.2272, 0.1671, 0.685]], "relaxed_in": "r²SCAN+rVV10", "starting_structure": "a calculated one from the Alexandria database"}, "ground_state": {"method": "r²SCAN+rVV10", "program": "dft", "energy_above_hull_meV_per_atom": 43, "magnetic_order": "ferromagnetic", "kind_of_order_is_decided_in_this_method": false}, "notes_on_the_results": {"notes": ["In 10²¹ V/m², Vzz comes out as −24.1 (asymmetry 0.85) at Pu. That isn't given as a value, since the f shell may be partly filled, and this calculation can't be relied on for which of its orbitals are filled.", "Where the asymmetry is near 1, Vzz's sign and axis say little.", "The remaining notes are on the crystal's structure and ground state.", "The ground state's moments on plutonium are the spins alone, without the orbital moments that spin–orbit coupling brings. The real moments on plutonium, and their order, may be quite different, or they may vanish.", "The magnetic order is undecided, since the lowest states are too close to rank with confidence."]}, "run_times": {"this_property": ["r²SCAN+rVV10 single point with electric field gradients (11 atoms, 144 k-points, spin-polarised): 1.8 min on 16 vCPUs (Intel Xeon)."]}}